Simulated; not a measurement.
{"formula": "AgAlSi3O8", "space_group": "P-1", "property": "relaxed structure and formation energy", "method": {"name": "r²SCAN", "program": "dft", "known_error": "On oxides and halides in our tests, it missed measured formation enthalpies by 0.07 eV per atom and volumes by 1% on average. Its competing phases and elements may have used any of our builds. Put on one zero, their energies agreed within 0.13 meV per atom in nine of ten, but about one magnetic run in fifty ended in another state."}, "notes": ["The hull is built from a list of measured and predicted phases of these elements, in the same method. Most of those were relaxed by a learned potential and then loosely by DFT, which in a few left the potential's cell as it was.", "In our tests the cohesive energies of 22 transition metals missed by 0.4 eV per atom on average, and a compound carries its elements' errors in proportion.", "A label such as Si1 counts that element's sites, in the structure's order.", "The formation energy is relative to fcc Ag, fcc Al, diamond Si and O₂ molecules.", "Our list of phases has no other structure of this formula, so none was compared.", "r²SCAN puts Cu's and Ag's filled d levels too high, so such a compound's gap is typically 0.8 to 1.5 eV too narrow, and can close."], "structure": {"cell": {"a": 7.18, "b": 7.504, "c": 7.762, "alpha": 114.36, "beta": 108.44, "gamma": 99.65}, "sites": [["Ag", "2i", 0.1583, 0.2852, 0.2653], ["Al", "2i", 0.2044, 0.8412, 0.1758], ["Si", "2i", 0.24, 0.1877, 0.8182], ["Si", "2i", 0.3094, 0.5874, 0.8043], ["Si", "2i", 0.3629, 0.8064, 0.5649], ["O", "2i", 0.0379, 0.1293, 0.8571], ["O", "2i", 0.1804, 0.703, 0.9202], ["O", "2i", 0.2264, 0.339, 0.7166], ["O", "2i", 0.262, 0.9798, 0.6606], ["O", "2i", 0.2812, 0.7174, 0.3182], ["O", "2i", 0.2783, 0.6095, 0.5969], ["O", "2i", 0.3855, 0.0952, 0.3071], ["O", "2i", 0.4433, 0.3113, 0.0425]], "relaxed_in": "r²SCAN", "before_relaxation": {"source": "a calculated one from the Materials Project", "space_group": "P-1", "cell": {"a": 7.28, "b": 7.562, "c": 7.863, "alpha": 115.17, "beta": 106.79, "gamma": 100.6}, "sites": [["Ag", "2i", 0.1287, 0.2635, 0.259], ["Al", "2i", 0.211, 0.8288, 0.1786], ["Si", "2i", 0.2378, 0.1812, 0.8254], ["Si", "2i", 0.3212, 0.573, 0.8039], ["Si", "2i", 0.3642, 0.8022, 0.576], ["O", "2i", 0.0293, 0.1397, 0.8608], ["O", "2i", 0.1888, 0.676, 0.9248], ["O", "2i", 0.2462, 0.3205, 0.7127], ["O", "2i", 0.2483, 0.9558, 0.6821], ["O", "2i", 0.2818, 0.7199, 0.3325], ["O", "2i", 0.289, 0.5928, 0.5965], ["O", "2i", 0.3879, 0.085, 0.2983], ["O", "2i", 0.4333, 0.3116, 0.0495]]}}, "values": {"formation_energy_eV_per_atom": -2.747, "energy_above_hull_meV_per_atom": 16, "cohesive_energy_eV_per_atom": 6.07, "band_gap_eV": 3.47, "gap_is_direct": false, "least_direct_gap_eV": 3.56, "density_g_per_cm3": 3.4, "volume_Å3_per_atom": 13.05, "magnetic_order": "none", "dimensions_of_bonding": 3, "is_polar": false, "nearest_neighbours_Å": {"Si–O": 1.6, "Al–O": 1.74, "Ag–O": 2.37}, "neighbours": {"Ag": "5 O at 2.37 to 2.79 Å [2 more O at 3.03 to 3.10 Å]", "Al": "4 O (2 at 1.74, 1 at 1.75 and 1 at 1.76 Å) [AlO₄ tetrahedron, angles 104 to 115°]", "Si1, Si2 and Si3": "4 O at 1.60 to 1.65 Å [SiO₄ tetrahedron, angles 105 to 114°]", "O1": "1 Si at 1.60 Å, 1 Al at 1.74 Å (Si–O–Al 144°) and 2 Ag at 2.65 and 2.79 Å", "O2 and O7": "1 Si at 1.60 to 1.62 Å, 1 Al at 1.75 to 1.76 Å (Si–O–Al 133 to 138°) and 1 Ag at 2.37 to 2.44 Å", "O3, O4 and O8": "2 Si at 1.61 to 1.63 Å (136 to 161° apart)", "O5": "1 Si at 1.60 Å and 1 Al at 1.74 Å (Si–O–Al 129°)", "O6": "2 Si at 1.63 and 1.65 Å (133° apart) and 1 Ag at 2.45 Å"}, "shortest_distances_of_other_pairs_Å": {"Si–Si": 3.01, "Al–Si": 3.01, "Ag–Al": 3.2, "Ag–Si": 3.36}, "lowest_mixture_of_other_formulas": [{"formula": "SiO2", "space_group": "P3_221", "share_of_atoms": 0.692, "formation_energy_eV_per_atom": -3.021, "structure_is_from": "the Materials Project"}, {"formula": "AgAlO2", "space_group": "P6_3/mmc", "share_of_atoms": 0.308, "formation_energy_eV_per_atom": -2.182, "structure_is_from": "the Materials Project"}], "energy_above_that_mixture_meV_per_atom": 16}, "notes_on_the_results": {"notes": ["DFT reaches this structure both by itself and after a learned potential has taken the relaxation's first steps. No distortion of lower symmetry was looked for, except any that an order of spins or orbitals brings, so the crystal may be unstable against one.", "Through its 5 O, Ag shares edges with 1 Ag and 2 Al, and corners with 6 Si. Through its 4 O, Al shares edges with 2 Ag, and corners with 4 Si. Through their 4 O, Si1 and Si2 each share corners with 2 Ag, 1 Al and 3 Si (Si–O–Si 133 to 161°). Through its 4 O, Si3 shares corners with 2 Ag, 2 Al and 2 Si (Si–O–Si 133 to 161°).", "No moments survive from a start with parallel spins.", "The band gap is indirect, from the zone-boundary point k = (0.5, 0, 0) to Γ. The least direct gap lies at Γ. Here k is in the reciprocal axes of the conventional cell."]}, "run_times": {"relaxation_and_ground_state": ["The learned potential PET-MAD, first guess at the structure, which DFT may not use (26 atoms): 22 s on 4 vCPUs (AMD EPYC).", "r²SCAN single point, 3 runs (26 atoms): from 9 s (36 k-points, spin-polarised) to 16 s (150 k-points) on 16 vCPUs (AMD EPYC), summing to 35 s.", "r²SCAN relaxation, 2 runs (26 atoms): 9 s (3×3×3 k-mesh, 6 steps) and 11 s (36 k-points, 5 steps) on 16 vCPUs (AMD EPYC).", "r²SCAN single point with band energies, 2 runs (26 atoms, 36 k-points): 8 s (bands at 14 k-points) and 15 s (bands at 124 k-points) on 16 vCPUs (AMD EPYC).", "Together these used 22 vCPU-minutes."]}}